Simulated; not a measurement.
{"material": "Li(110) on Mo-ended Mo₃Si(110) (A15 structure)", "family": "metal films on silicides and a germanide", "design": {"metal": "Li(110)", "substrate": "Mo3Si(110):Mo"}, "interface": "Li(110) on Mo-ended Mo₃Si(110) (A15 structure)", "metal_structure": "bcc", "model": "A clean film on a clean face, at 0 K. It is strained to a common cell with at least six of its atoms to a layer, and never to a smaller one or a multiple of that, even where the two lattices match, so it usually meets the face at many different sites. The work of adhesion is the work to part them, or twice the metal's surface energy if that is less. The contact angle follows from it by the Young–Dupré equation.", "method": "r²SCAN+rVV10 with PAW at 450 eV, in the DFT code. The learned potential PET-MAD searched for the face's reconstruction and the film's placing, and DFT relaxed the lowest that it found, with the ceramic's lower half held and the film's outer layers rigid. There is no dipole correction. Each material's crystal and surface energy, and an insulator's band edges, were calculated once beforehand, and aren't among this design's timed runs.", "check_against_measurements": {"summary": "No measurement of wetting was found for these crystals, so the values are unchecked. On insulating oxides and halides, the same method's changes were 0.73 J/m² off, against 0.84 for predicting none.", "properties": {}}, "warnings": ["This face's ending names its highest atoms, or an ionic crystal's highest cation, which needn't make up its whole outer plane."], "caution": "Some of these results are doubtful; see the notes after them.", "work_of_adhesion_J_per_m2": 1.1, "work_to_part_J_per_m2": 2.34, "work_to_part_before_sides_relax_J_per_m2": 2.84, "work_to_part_by_PET_MAD_J_per_m2": 2.23, "given_back_as_sides_relax_J_per_m2": {"film": 0.47, "ceramic": 0.03}, "contact_angle_degrees": 0, "metal_surface_energy_J_per_m2": 0.55, "ceramic_surface_energy_mean_of_both_faces_J_per_m2": 3.19, "first_layer_above_highest_ceramic_atom_angstrom": 1.58, "first_layer_to_nearest_ceramic_atom": {"Li–Mo": {"least_angstrom": 2.66, "mean_angstrom": 2.75, "film_atoms": 12, "film_atoms_near_the_least": 12, "near_means_within_angstrom": 0.35}, "Li–Si": {"least_angstrom": 4.34, "mean_angstrom": 4.59, "film_atoms": 12, "film_atoms_near_the_least": 11, "near_means_within_angstrom": 0.35}}, "in_the_top_angstrom_of_a_cell_of_the_bare_face": "4 Mo", "area_angstrom2": 100.8, "film_principal_strains": [-0.0079, -0.0079], "angle_as_laid_between_film_shortest_in_plane_bond_and_face_shortest_repeat_degrees": 35.3, "k_mesh": [3, 2, 1], "crystals": ["Mo₃Si is indexed in Pm-3n, with a = 4.874 Å, as DFT relaxed it. It started from the Crystallography Open Database's entry 1539541, which PET-MAD relaxed first."], "structure_relaxed_by_PET_MAD": {"cell_angstrom": [[6.893, -4.874, 0.0], [6.893, 9.748, 0.0], [0.0, 0.0, 29.171]], "elements": ["Mo", "Mo", "Mo", "Mo", "Mo", "Mo", "Mo", "Mo", "Mo", "Mo", "Mo", "Mo", "Mo", "Mo", "Mo", "Mo", "Mo", "Mo", "Si", "Si", "Si", "Si", "Si", "Si", "Mo", "Mo", "Mo", "Mo", "Mo", "Mo", "Mo", "Mo", "Mo", "Mo", "Mo", "Mo", "Mo", "Mo", "Mo", "Mo", "Mo", "Mo", "Si", "Si", "Si", "Si", "Si", "Si", "Mo", "Mo", "Mo", "Mo", "Mo", "Mo", "Mo", "Mo", "Mo", "Mo", "Mo", "Mo", "Mo", "Mo", "Mo", "Mo", "Mo", "Mo", "Si", "Si", "Si", "Si", "Si", "Si", "Li", "Li", "Li", "Li", "Li", "Li", "Li", "Li", "Li", "Li", "Li", "Li", "Li", "Li", "Li", "Li", "Li", "Li", "Li", "Li", "Li", "Li", "Li", "Li", "Li", "Li", "Li", "Li", "Li", "Li", "Li", "Li", "Li", "Li", "Li", "Li", "Li", "Li", "Li", "Li", "Li", "Li", "Li", "Li", "Li", "Li", "Li", "Li"], "positions_angstrom": [[4.169, 2.526, 14.718], [11.058, 2.438, 14.695], [4.139, -2.454, 14.712], [6.104, 4.835, 14.74], [13.084, 4.895, 14.694], [6.306, -0.088, 14.664], [8.61, -1.222, 13.772], [8.6, 3.654, 13.833], [8.629, 8.527, 13.822], [1.734, 1.215, 13.821], [8.608, 1.232, 13.766], [8.611, 6.086, 13.832], [5.97, 2.428, 13.131], [5.982, 7.309, 13.136], [5.974, -2.448, 13.15], [4.349, 4.884, 13.134], [11.251, 4.87, 13.148], [4.379, 0.0, 13.156], [6.884, 4.873, 12.185], [13.792, 4.871, 12.165], [6.883, 0.0, 12.132], [3.45, 2.435, 12.168], [10.339, 2.446, 12.159], [3.452, -2.436, 12.164], [7.742, -2.444, 11.324], [7.74, 2.444, 11.319], [7.745, 7.309, 11.328], [9.49, 0.002, 11.307], [9.482, 4.875, 11.333], [2.604, -0.002, 11.332], [5.17, 3.656, 10.482], [12.063, 3.654, 10.483], [5.169, -1.221, 10.483], [5.165, 1.218, 10.478], [5.173, 6.092, 10.479], [5.17, -3.658, 10.484], [2.585, 2.437, 9.588], [9.478, 2.437, 9.588], [9.478, 7.311, 9.588], [7.755, 0.0, 9.588], [7.755, 4.874, 9.588], [0.862, 0.0, 9.588], [10.339, 0.0, 8.712], [10.339, 4.874, 8.712], [3.446, 0.0, 8.712], [6.894, -2.437, 8.712], [6.894, 2.437, 8.712], [6.894, 7.311, 8.712], [4.4, 2.437, 7.866], [11.294, 2.437, 7.866], [4.4, -2.437, 7.866], [5.939, 4.874, 7.866], [12.832, 4.874, 7.866], [5.939, 0.0, 7.866], [8.616, -1.219, 7.016], [8.616, 3.656, 7.016], [1.723, -1.219, 7.016], [1.724, 1.218, 7.016], [8.616, 1.218, 7.016], [8.616, 6.092, 7.016], [6.116, 2.436, 6.063], [6.116, 7.31, 6.063], [6.116, -2.438, 6.063], [4.223, 4.874, 6.063], [11.116, 4.874, 6.063], [4.223, -0.0, 6.063], [6.809, 4.874, 5.5], [13.702, 4.874, 5.5], [6.809, -0.001, 5.5], [3.53, 2.437, 5.5], [10.423, 2.437, 5.5], [3.53, -2.437, 5.5], [11.95, 1.233, 17.153], [9.056, 2.223, 16.531], [13.602, -2.55, 15.815], [13.699, 2.503, 15.816], [10.533, 4.824, 15.999], [14.853, -0.091, 16.603], [15.195, 4.976, 16.443], [13.504, 7.274, 16.003], [16.009, 2.397, 16.56], [10.109, 0.019, 15.783], [15.938, 7.58, 16.548], [17.704, 4.942, 16.041], [11.997, -1.387, 17.622], [9.416, -0.166, 18.821], [6.665, 0.18, 17.738], [13.907, 1.406, 18.925], [10.581, 2.647, 18.823], [7.651, 2.99, 18.959], [15.608, 3.834, 18.983], [12.699, 4.478, 17.817], [9.842, 5.517, 18.882], [17.463, 6.184, 18.686], [14.371, 6.865, 18.894], [11.548, 7.735, 17.978], [11.504, 0.578, 21.215], [8.632, 1.391, 21.215], [12.653, -2.671, 21.215], [13.228, 3.015, 21.215], [10.355, 3.828, 21.215], [14.376, -0.234, 21.215], [14.951, 5.452, 21.215], [12.079, 6.265, 21.215], [16.1, 2.203, 21.215], [9.781, -1.859, 21.215], [13.802, 8.702, 21.215], [17.823, 4.64, 21.215], [12.079, -1.046, 23.671], [9.207, -0.234, 23.671], [6.334, 0.578, 23.671], [13.802, 1.391, 23.671], [10.93, 2.203, 23.671], [8.058, 3.015, 23.671], [15.525, 3.828, 23.671], [12.653, 4.64, 23.671], [9.781, 5.452, 23.671], [17.248, 6.265, 23.671], [14.376, 7.077, 23.671], [11.504, 7.889, 23.671]]}, "structure_relaxed_by_DFT": {"cell_angstrom": [[6.893, -4.874, 0.0], [6.893, 9.748, 0.0], [0.0, 0.0, 29.171]], "elements": ["Mo", "Mo", "Mo", "Mo", "Mo", "Mo", "Mo", "Mo", "Mo", "Mo", "Mo", "Mo", "Mo", "Mo", "Mo", "Mo", "Mo", "Mo", "Si", "Si", "Si", "Si", "Si", "Si", "Mo", "Mo", "Mo", "Mo", "Mo", "Mo", "Mo", "Mo", "Mo", "Mo", "Mo", "Mo", "Mo", "Mo", "Mo", "Mo", "Mo", "Mo", "Si", "Si", "Si", "Si", "Si", "Si", "Mo", "Mo", "Mo", "Mo", "Mo", "Mo", "Mo", "Mo", "Mo", "Mo", "Mo", "Mo", "Mo", "Mo", "Mo", "Mo", "Mo", "Mo", "Si", "Si", "Si", "Si", "Si", "Si", "Li", "Li", "Li", "Li", "Li", "Li", "Li", "Li", "Li", "Li", "Li", "Li", "Li", "Li", "Li", "Li", "Li", "Li", "Li", "Li", "Li", "Li", "Li", "Li", "Li", "Li", "Li", "Li", "Li", "Li", "Li", "Li", "Li", "Li", "Li", "Li", "Li", "Li", "Li", "Li", "Li", "Li", "Li", "Li", "Li", "Li", "Li", "Li"], "positions_angstrom": [[4.158, 2.5, 14.663], [11.071, 2.444, 14.667], [4.15, -2.397, 14.674], [6.125, 4.849, 14.685], [13.089, 4.843, 14.652], [6.276, -0.098, 14.666], [8.599, -1.215, 13.734], [8.607, 3.655, 13.787], [8.635, 8.531, 13.786], [1.72, 1.223, 13.77], [8.608, 1.225, 13.722], [8.616, 6.082, 13.782], [5.975, 2.432, 13.116], [5.992, 7.315, 13.128], [5.972, -2.442, 13.135], [4.347, 4.877, 13.122], [11.244, 4.877, 13.137], [4.367, 0.006, 13.153], [6.891, 4.873, 12.151], [13.797, 4.872, 12.132], [6.873, 0.002, 12.116], [3.445, 2.435, 12.135], [10.343, 2.443, 12.134], [3.442, -2.435, 12.136], [7.72, -2.442, 11.296], [7.722, 2.44, 11.294], [7.728, 7.312, 11.302], [9.506, 0.002, 11.286], [9.507, 4.872, 11.304], [2.624, 0.003, 11.307], [5.17, 3.657, 10.459], [12.064, 3.656, 10.461], [5.166, -1.22, 10.46], [5.166, 1.22, 10.456], [5.173, 6.094, 10.46], [5.168, -3.658, 10.46], [2.585, 2.437, 9.588], [9.478, 2.437, 9.588], [9.478, 7.311, 9.588], [7.755, 0.0, 9.588], [7.755, 4.874, 9.588], [0.862, 0.0, 9.588], [10.339, 0.0, 8.712], [10.339, 4.874, 8.712], [3.446, 0.0, 8.712], [6.894, -2.437, 8.712], [6.894, 2.437, 8.712], [6.894, 7.311, 8.712], [4.4, 2.437, 7.866], [11.294, 2.437, 7.866], [4.4, -2.437, 7.866], [5.939, 4.874, 7.866], [12.832, 4.874, 7.866], [5.939, 0.0, 7.866], [8.616, -1.219, 7.016], [8.616, 3.656, 7.016], [1.723, -1.219, 7.016], [1.724, 1.218, 7.016], [8.616, 1.218, 7.016], [8.616, 6.092, 7.016], [6.116, 2.436, 6.063], [6.116, 7.31, 6.063], [6.116, -2.438, 6.063], [4.223, 4.874, 6.063], [11.116, 4.874, 6.063], [4.223, 0.0, 6.063], [6.809, 4.874, 5.5], [13.702, 4.874, 5.5], [6.809, -0.001, 5.5], [3.53, 2.437, 5.5], [10.423, 2.437, 5.5], [3.53, -2.437, 5.5], [11.963, 1.147, 17.179], [9.112, 2.242, 16.55], [13.648, -2.526, 15.768], [13.707, 2.476, 15.838], [10.532, 4.854, 15.947], [14.869, -0.092, 16.595], [15.149, 4.983, 16.444], [13.496, 7.235, 15.97], [16.053, 2.397, 16.571], [10.137, 0.013, 15.755], [15.934, 7.6, 16.528], [17.639, 4.953, 16.031], [12.006, -1.482, 17.557], [9.425, -0.182, 18.788], [6.626, 0.231, 17.793], [13.92, 1.398, 18.935], [10.614, 2.609, 18.869], [7.676, 3.012, 18.937], [15.575, 3.824, 18.963], [12.655, 4.495, 17.849], [9.827, 5.482, 18.875], [17.444, 6.165, 18.696], [14.453, 6.903, 18.886], [11.592, 7.731, 18.029], [11.503, 0.583, 21.193], [8.631, 1.395, 21.193], [12.652, -2.666, 21.193], [13.226, 3.02, 21.193], [10.354, 3.832, 21.193], [14.375, -0.229, 21.193], [14.949, 5.457, 21.193], [12.077, 6.269, 21.193], [16.098, 2.208, 21.193], [9.78, -1.854, 21.193], [13.8, 8.706, 21.193], [17.821, 4.645, 21.193], [12.077, -1.042, 23.65], [9.205, -0.229, 23.65], [6.333, 0.583, 23.65], [13.8, 1.395, 23.65], [10.928, 2.208, 23.65], [8.056, 3.02, 23.65], [15.524, 3.832, 23.65], [12.652, 4.645, 23.65], [9.78, 5.457, 23.65], [17.247, 6.269, 23.65], [14.375, 7.082, 23.65], [11.503, 7.894, 23.65]]}, "work_of_adhesion_is_capped": "The calculated work to part is larger than the metal's own work of cohesion, so the work of adhesion is the latter. The work to part is the interface's, and a margin of under about 0.1 J/m² doesn't settle which would break first.", "notes_on_the_results": {"warnings": ["The first layer's atoms have moved sideways against one another by 1.0 Å in rms, so that layer has turned or rearranged under the rest of the film, and the results are for that structure. In PET-MAD this placing takes 2.23 J/m² to part, against a median of 2.22 for all 16."]}, "run_times": ["search of a film's placings with PET-MAD (120 atoms): 189 s on 16 vCPUs (AMD EPYC).", "r²SCAN+rVV10 relaxation of a slab, 5 runs (48 to 120 atoms): 24 to 261 s each on 16 vCPUs (AMD EPYC)."]}